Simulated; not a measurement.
{"formula": "B13C2", "space_group": "R-3m", "property": "plasma frequency and Fermi velocity", "method": {"name": "r²SCAN", "program": "The DFT code and BoltzTraP2 26.3.1", "known_error": "In our tests on 28 metals, its plasma frequencies missed the measured ones by 13% in the median and were mostly too high, most of all in the magnets Fe and FeSn, at 1.7 and 2.6 times the measured."}, "notes": ["BoltzTraP2 interpolated the bands from 231 irreducible k-points. The sums over the Fermi surface are at 300 K, without spin–orbit coupling. The plasma frequency is Drude's, unscreened. All electrons are taken to have one mean free path λ, which isn't calculated. Correlations that make electrons heavier are left out."], "structure": {"cell": {"a": 5.646, "c": 12.092}, "sites": [["B", "3a", 0, 0, 0], ["B", "18h", 0.1054, 0.8946, 0.3869], ["B", "18h", 0.1616, 0.8384, 0.1418], ["C", "6c", 0, 0, 0.1189]], "relaxed_in": "r²SCAN", "starting_structure": "a calculated one from the Materials Project"}, "values": {"plasma_frequency_eV": 3.24, "rms_fermi_velocity_1e5_m_per_s": 3.73, "resistivity_times_mean_free_path_1e-16_ohm_m2": 18.6, "lowest_plasma_frequency_eV": 2.69, "highest_plasma_frequency_eV": 4.11, "resistivity_times_mean_free_path_along_best_axis_1e-16_ohm_m2": 13.1, "resistivity_times_mean_free_path_along_worst_axis_1e-16_ohm_m2": 23.6}, "ground_state": {"method": "r²SCAN", "program": "dft", "energy_above_hull_meV_per_atom": 0, "magnetic_order": "none"}, "notes_on_the_results": {"notes": ["The plasma frequency is 2.69 eV in the ab plane and 4.11 along c, with a root mean square of 3.24.", "The resistivity times λ is 23.6 × 10⁻¹⁶ Ω m² in the ab plane and 13.1 along c, with a harmonic mean of 18.6."]}, "run_times": {"this_property": ["r²SCAN single point with band energies, 3 runs (15 atoms, 500 k-points): from 4 s (bands at 77 k-points) to 5 s (bands at 320 k-points) on 16 vCPUs (AMD EPYC), summing to 14 s.", "BoltzTraP2, band interpolation and Boltzmann transport, 2 runs (15 atoms, 3 bands): 2 s (77 irreducible k-points) and 3 s (231 irreducible k-points) on 4 vCPUs (AMD EPYC).", "Together these used 4.1 vCPU-minutes."]}}